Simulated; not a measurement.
{"formula": "Cu2NiS3", "space_group": "Cc", "property": "altermagnetism and spin splitting", "method": {"name": "r²SCAN", "program": "dft", "known_error": "Its classing of a given order agreed with a second analysis for all 137 antiferromagnets in our tests, so it is as sure as the calculated order and structure."}, "notes": ["The remaining notes are on the crystal's structure and ground state.", "Without a U, r²SCAN can turn an insulating sulfide or selenide with moments into a metal, as r²SCAN did GaV₄S₈ in our tests, though most such metals had no gap in HSE06 either.", "r²SCAN can give a metal moments that are too large, or that the real one lacks, and can choose the wrong order."], "caution": "The crystal's structure or ground state is in some doubt; see the notes after the results.", "structure": {"cell": {"a": 6.277, "b": 10.928, "c": 6.276, "beta": 109.17}, "sites": [["Cu", "4a", 0, 0.0838, 0], ["Cu", "4a", 0.0014, 0.2503, 0.501], ["Ni", "4a", -0.0001, 0.4163, 0.004], ["S", "4a", 0.1203, 0.4219, 0.3719], ["S", "4a", 0.1226, 0.2548, 0.88], ["S", "4a", 0.1331, 0.0838, 0.3788]], "relaxed_in": "r²SCAN", "starting_structure": "a calculated one from the Alexandria database"}, "values": {"is_altermagnet": false, "largest_spin_moment_within_a_sphere_μB": 0.95, "best_other_order_less_best_altermagnet_meV_per_magnetic_atom": -4.1}, "ground_state": {"method": "r²SCAN", "program": "dft", "energy_above_hull_meV_per_atom": 22, "magnetic_order": "antiferromagnetic"}, "notes_on_the_results": {"notes": ["In the calculated order, spins are opposed in all of the Ni–Ni pairs at 3.63 Å and in half at 5.14 Å. The real crystal's pattern can be another.", "It isn't an altermagnet, since a translation takes one spin's atoms to the other's, which makes the two spins' bands the same at every k-point. Of the orders that were searched, the best altermagnet lies 4.1 meV per Ni higher. That compares the best order of each sort on the structure and k-points of the search's rougher runs, and so leaves out what each gains by relaxing.", "The remaining notes are on the crystal's structure and ground state.", "In its magnetic order, a distortion shifts atoms by up to 0.01 Å, which is averaged out in the structure that is given."]}}